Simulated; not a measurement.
{"material": "amorphous SiO₂/largely crystalline HfO₂ with an oxide layer of In, at 3.6×10¹⁴ cations/cm²", "family": "thinner and thicker dipole layers between amorphous silica and largely crystalline hafnia", "design": {"dopant": "In", "codopant": null, "share": 50, "cations": 4}, "added_cations_1e14_per_cm2": {"In": 3.63}, "method": "Learned potentials made this structure. NEP89 quenched the two films, and PET-MAD relaxed them, and then, with every mass set to 25 u, melted the middle of the stack at 5000 K, held it at 3200 K for 4.5 ps, cooled it to 1400 K in 9 ps and then to 100 K, and relaxed it. r²SCAN at 500 eV (PAW, Γ point, dipole correction) then relaxed it for up to 12 steps, towards 0.12 eV/Å. Atoms tagged 0 stayed where the potentials put them, and those tagged 2 moved as one body. The undoped stacks' and crystalline oxides' values were calculated beforehand in the DFT code, with the same PAW files. A threshold shift is the vacuum step of a blank, which is the same stack with a layer of HfO₂, less this stack's. The blank's layer has as many cations as this one. What HSE06 adds to the blank is taken from a blank with eight. No cell was tested for whether bonds still join the silica to the hafnia.", "check_against_measurements": "At this dose the method failed its check. With La, Al and Y, mean shifts from the blank were 0.165 V off, where predicting no shift gives 0.166, though the three came out in the measured order. From the stack with no layer, which wasn't the check's zero, they were 0.05 V off. The measured values were interpolated or scaled from other doses, and the other elements and quantities are unchecked at this one. No measured shift was compared for In.", "limits": "There is no silicon channel, gate metal or fixed charge, and the layer was put at the interface by hand. The potentials have no explicit long-range electrostatics. PET-MAD's energies favour large dipoles more than r²SCAN's do, so it probably exaggerates differences between layers. The slab's free faces can set its gap. The melt's height is fixed by an assumed volume for each oxide, which the added thickness mostly repeats.", "note": "This is one small glass. Its step scatters from glass to glass by 0.6 to 1.2 V, depending on the layer, so only the mean of many is a prediction. A state's shares are as the DFT code divides it among the atoms, and another division would give other shares.", "zero_of_the_shifts": "The blank only adds HfO₂ to HfO₂, which should shift nothing, yet its vacuum step lies 0.21 ± 0.05 V from that of the stack with no layer, for an unknown cause. So the zero of these shifts is unsure by about that much, and those from the blank were mostly more negative than the measured ones. This layer's mean shift is negative from the blank and positive from the stack with no layer, so the calculation doesn't show which way it moves a threshold.", "threshold_shift_of_all_cells_V": {"mean": -0.152, "standard_error": 0.062, "cells": 127, "mean_from_the_stack_with_no_layer": 0.06}, "r2SCAN": {"vacuum_step_hafnia_less_silica_eV": -0.723, "slab_gap_eV": 3.393, "highest_filled_state_shares": {"O": 0.95, "Si": 0.0, "Hf": 0.03, "In": 0.02}, "lowest_empty_state_shares": {"O": 0.52, "Si": 0.05, "Hf": 0.08, "In": 0.35}, "threshold_shift_V": -0.465, "largest_force_left_eV_per_angstrom": 0.065, "dopants": {"In": {"effective_coordination_number": 5.03, "oxygen_bond_angstrom": 2.142, "share_of_its_oxygens_on_Si": 0.47, "share_of_its_oxygens_on_Hf": 0.59}}, "Si_O_Si_bridges": 44, "oxygens_on_one_Si": 8, "O_O_bonds": 0}, "structure_from_the_learned_potentials": {"cell_angstrom": [10.5, 10.5, 28.0], "elements": "O O O O O O Si O O O O O Si Si O O Si O O Si O O Si Si O O O Si O Si Si O O O O O Si O O O Si O O Si Si Si O Si Si Si Si Si O O Si Si O O O O O Si O O Si O O O O O O O Hf O Hf Hf O Hf Hf Hf O Hf O O O O O O O Hf Hf O Hf Hf O O O O Hf O O O Hf O O O O Hf O O O O O Hf O O O Hf Hf Hf O Hf O O O Hf Hf O O O O O O O O O O Hf Hf O O O Hf O In O O O In O In In O O", "tags": "1101110100001111010000111111010101100110101000101111100111111001100000012111212122221221212121112122112121121112211121111222212211221222212111221111111111", "positions_angstrom": [[8.477, 3.94, 11.208], [1.938, 0.158, 12.317], [5.738, 10.232, 6.386], [3.714, 6.773, 13.415], [3.872, 4.164, 12.978], [4.104, 0.534, 10.787], [6.43, 6.566, 7.614], [9.399, 4.545, 13.587], [1.25, 0.537, 7.499], [0.655, 1.933, 5.379], [3.642, 8.702, 6.824], [6.142, 5.999, 9.136], [5.017, 2.974, 12.858], [5.102, 6.785, 10.14], [10.055, 1.369, 9.176], [4.369, 9.619, 12.873], [0.728, 7.141, 8.015], [2.252, 1.874, 9.517], [9.621, 7.134, 5.468], [8.644, 1.46, 8.353], [10.139, 5.967, 7.772], [3.02, 0.403, 5.706], [3.489, 5.664, 12.334], [8.624, 4.032, 14.902], [7.21, 9.626, 12.152], [8.334, 1.387, 11.963], [9.957, 9.994, 11.291], [8.821, 5.186, 12.18], [0.461, 9.756, 5.273], [5.82, 8.844, 12.49], [0.999, 1.764, 8.536], [4.502, 5.631, 11.072], [2.16, 6.698, 7.363], [0.947, 7.166, 9.616], [6.121, 2.831, 11.707], [4.944, 6.432, 6.9], [1.363, 0.512, 5.882], [7.67, 2.235, 9.462], [9.254, 9.903, 13.796], [7.773, 0.113, 8.127], [3.086, 0.459, 9.551], [8.379, 9.39, 5.957], [5.605, 3.125, 14.399], [7.14, 9.61, 7.014], [4.124, 10.233, 6.763], [3.674, 7.267, 7.535], [3.982, 1.731, 13.059], [10.28, 2.947, 6.363], [0.896, 6.739, 11.173], [8.704, 10.334, 12.352], [1.051, 9.684, 11.325], [7.663, 2.559, 11.062], [9.526, 4.136, 16.278], [0.056, 8.493, 7.42], [9.87, 8.713, 5.967], [3.543, 0.386, 12.299], [9.086, 7.24, 15.336], [1.169, 8.169, 11.944], [5.871, 0.663, 15.171], [7.534, 6.082, 12.473], [6.94, 2.158, 16.851], [9.252, 5.818, 6.416], [8.962, 2.128, 6.901], [5.571, 7.984, 11.129], [6.619, 2.058, 15.223], [9.746, 4.379, 5.772], [3.961, 7.389, 9.13], [6.796, 8.162, 7.677], [7.65, 5.815, 6.822], [4.055, 0.388, 8.257], [0.745, 3.134, 7.679], [1.906, 9.846, 9.909], [5.24, 6.721, 21.196], [1.604, 7.232, 15.284], [5.307, 0.507, 17.222], [8.717, 6.057, 17.014], [5.239, 2.837, 22.67], [7.042, 8.47, 18.624], [3.489, 4.133, 22.3], [1.607, 0.223, 16.803], [1.74, 2.837, 22.672], [6.99, 9.384, 22.297], [10.49, 0.354, 20.911], [6.989, 2.883, 20.715], [8.888, 9.489, 19.011], [5.242, 8.089, 22.668], [5.239, 0.029, 22.722], [1.7, 9.525, 18.579], [3.487, 2.882, 20.715], [2.139, 6.059, 16.801], [3.489, 9.383, 22.297], [1.62, 4.5, 15.556], [6.987, 4.133, 22.3], [0.815, 3.178, 16.873], [5.879, 8.196, 13.982], [2.044, 4.318, 18.091], [3.489, 0.355, 20.908], [7.138, 9.968, 17.165], [8.737, 6.719, 21.198], [10.493, 8.134, 20.711], [5.288, 9.548, 18.792], [8.477, 1.795, 19.022], [10.49, 9.381, 22.299], [1.898, 1.738, 18.432], [3.49, 5.606, 20.911], [5.097, 4.283, 18.794], [5.287, 1.678, 19.054], [1.739, 6.719, 21.195], [8.061, 2.526, 14.622], [7.446, 5.088, 15.342], [4.087, 5.08, 16.274], [8.74, 8.088, 22.669], [8.739, 0.03, 22.727], [6.853, 3.081, 18.688], [1.966, 7.043, 18.96], [1.883, 9.775, 15.0], [10.49, 2.881, 20.718], [8.828, 0.401, 17.624], [0.11, 8.173, 18.6], [3.494, 2.998, 18.594], [10.284, 1.43, 16.766], [5.24, 1.47, 21.197], [3.49, 8.132, 20.713], [1.739, 5.279, 22.723], [5.239, 5.279, 22.724], [5.472, 5.815, 17.5], [1.739, 1.469, 21.199], [8.741, 2.838, 22.672], [6.905, 7.219, 16.965], [0.14, 6.49, 17.389], [8.736, 5.279, 22.726], [6.988, 5.605, 20.91], [4.263, 2.303, 16.866], [6.993, 8.134, 20.712], [1.739, 8.087, 22.666], [6.992, 0.357, 20.91], [1.74, 0.028, 22.725], [3.511, 8.55, 18.59], [10.488, 4.133, 22.302], [3.807, 7.426, 16.898], [5.254, 7.025, 19.081], [8.696, 6.998, 18.939], [8.741, 1.47, 21.201], [10.487, 5.605, 20.912], [3.431, 3.395, 15.21], [10.322, 9.417, 16.887], [2.0, 5.672, 11.678], [1.944, 1.989, 15.703], [7.371, 6.936, 14.309], [7.348, 4.833, 17.946], [3.386, 8.281, 14.768], [0.063, 8.635, 14.842], [3.597, 10.043, 16.954], [9.964, 6.114, 11.513]]}, "structure_after_r2SCAN": {"cell_angstrom": [10.5, 10.5, 28.0], "elements": "O O O O O O Si O O O O O Si Si O O Si O O Si O O Si Si O O O Si O Si Si O O O O O Si O O O Si O O Si Si Si O Si Si Si Si Si O O Si Si O O O O O Si O O Si O O O O O O O Hf O Hf Hf O Hf Hf Hf O Hf O O O O O O O Hf Hf O Hf Hf O O O O Hf O O O Hf O O O O Hf O O O O O Hf O O O Hf Hf Hf O Hf O O O Hf Hf O O O O O O O O O O Hf Hf O O O Hf O In O O O In O In In O O", "tags": "1101110100001111010000111111010101100110101000101111100111111001100000012111212122221221212121112122112121121112211121111222212211221222212111221111111111", "positions_angstrom": [[8.59, 3.88, 11.236], [2.104, 0.087, 12.31], [5.738, 10.232, 6.386], [3.828, 6.779, 13.335], [4.055, 4.141, 12.962], [4.183, 0.589, 10.773], [6.43, 6.566, 7.614], [9.7, 4.552, 13.5], [1.25, 0.537, 7.499], [0.655, 1.933, 5.379], [3.642, 8.702, 6.824], [6.142, 5.999, 9.136], [5.181, 2.939, 12.814], [5.115, 6.781, 10.127], [10.058, 1.359, 9.167], [4.608, 9.628, 12.824], [0.728, 7.141, 8.015], [2.244, 1.855, 9.531], [9.621, 7.134, 5.468], [8.644, 1.46, 8.353], [10.139, 5.967, 7.772], [3.02, 0.403, 5.706], [3.584, 5.623, 12.318], [8.946, 4.006, 14.811], [7.44, 9.466, 12.136], [8.415, 1.294, 11.897], [10.12, 9.967, 11.238], [8.968, 5.156, 12.157], [0.461, 9.756, 5.273], [6.004, 8.776, 12.457], [0.999, 1.764, 8.536], [4.549, 5.594, 11.025], [2.16, 6.698, 7.363], [1.01, 7.178, 9.603], [6.222, 2.776, 11.624], [4.944, 6.432, 6.9], [1.363, 0.512, 5.882], [7.703, 2.259, 9.438], [9.505, 9.859, 13.742], [7.773, 0.113, 8.127], [3.132, 0.476, 9.569], [8.379, 9.39, 5.957], [5.895, 3.083, 14.295], [7.14, 9.61, 7.014], [4.124, 10.233, 6.763], [3.674, 7.267, 7.535], [4.146, 1.702, 13.078], [10.28, 2.947, 6.363], [0.995, 6.7, 11.149], [8.885, 10.271, 12.317], [1.2, 9.631, 11.322], [7.766, 2.515, 11.045], [9.883, 4.065, 16.162], [0.056, 8.493, 7.42], [9.87, 8.713, 5.967], [3.703, 0.362, 12.301], [9.489, 7.187, 15.221], [1.278, 8.115, 11.954], [6.269, 0.616, 15.047], [7.699, 6.045, 12.534], [7.285, 2.177, 16.714], [9.252, 5.818, 6.416], [8.962, 2.128, 6.901], [5.663, 7.956, 11.094], [6.956, 2.04, 15.097], [9.746, 4.379, 5.772], [3.961, 7.389, 9.13], [6.796, 8.162, 7.677], [7.65, 5.815, 6.822], [4.055, 0.388, 8.257], [0.745, 3.134, 7.679], [2.031, 9.795, 9.904], [5.699, 6.689, 21.081], [1.981, 7.277, 15.344], [5.716, 0.467, 17.112], [9.142, 6.004, 16.913], [5.698, 2.805, 22.554], [7.458, 8.43, 18.517], [3.948, 4.101, 22.184], [2.018, 0.189, 16.719], [2.199, 2.806, 22.556], [7.45, 9.352, 22.182], [10.949, 0.323, 20.796], [7.448, 2.852, 20.6], [9.313, 9.445, 18.929], [5.701, 8.058, 22.552], [5.698, -0.002, 22.606], [2.129, 9.46, 18.454], [3.947, 2.851, 20.599], [2.559, 6.023, 16.754], [3.949, 9.352, 22.182], [1.968, 4.492, 15.505], [7.446, 4.102, 22.184], [1.17, 3.173, 16.821], [6.043, 8.107, 13.952], [2.458, 4.251, 18.012], [3.949, 0.324, 20.792], [7.558, 9.945, 17.066], [9.197, 6.688, 21.082], [10.952, 8.102, 20.595], [5.71, 9.521, 18.684], [8.908, 1.759, 18.897], [10.949, 9.349, 22.183], [2.365, 1.647, 18.45], [3.95, 5.574, 20.795], [5.532, 4.238, 18.665], [5.736, 1.64, 18.938], [2.198, 6.688, 21.08], [8.379, 2.517, 14.47], [7.783, 5.058, 15.294], [4.489, 5.029, 16.182], [9.199, 8.057, 22.553], [9.198, -0.002, 22.611], [7.292, 3.044, 18.576], [2.413, 6.994, 18.849], [2.249, 9.78, 14.894], [10.95, 2.849, 20.602], [9.258, 0.332, 17.544], [0.535, 8.118, 18.492], [3.918, 2.942, 18.503], [10.72, 1.388, 16.74], [5.7, 1.438, 21.081], [3.95, 8.101, 20.597], [2.198, 5.247, 22.607], [5.698, 5.248, 22.608], [5.903, 5.757, 17.386], [2.199, 1.438, 21.083], [9.2, 2.807, 22.556], [7.324, 7.192, 16.821], [0.552, 6.377, 17.35], [9.195, 5.248, 22.61], [7.447, 5.574, 20.794], [4.644, 2.23, 16.766], [7.452, 8.102, 20.596], [2.198, 8.056, 22.551], [7.451, 0.326, 20.794], [2.2, -0.003, 22.609], [3.948, 8.512, 18.494], [10.948, 4.102, 22.186], [4.27, 7.353, 16.836], [5.736, 6.99, 18.966], [9.113, 6.98, 18.811], [9.201, 1.439, 21.085], [10.946, 5.574, 20.796], [3.767, 3.362, 15.176], [10.723, 9.364, 16.793], [2.082, 5.622, 11.67], [2.304, 1.979, 15.679], [7.666, 6.987, 14.352], [7.801, 4.809, 17.888], [3.776, 8.276, 14.767], [0.434, 8.621, 14.734], [4.024, 9.963, 16.805], [10.048, 6.085, 11.405]]}, "run_times": ["melt and quench of 2 cells with the learned potential PET-MAD, 64 runs (154 atoms): 1,990 to 5,156 s each on 4 vCPUs (AMD EPYC, Intel Xeon).", "r²SCAN relaxation, 127 runs (154 atoms): 94 to 569 s each on 16 vCPUs (AMD EPYC, Intel Xeon).", "HSE06 single point, 4 runs (154 atoms): 332 to 412 s each on 16 vCPUs (AMD EPYC)."]}